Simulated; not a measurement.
{"formula": "Cs2MgCdAs2", "space_group": "P-4m2", "property": "band gap", "method": {"name": "HSE06, without phonons or spin–orbit coupling, but for the values that name the coupling", "program": "dft", "known_error": "In our tests on 150 semiconductors to which it gave 1 to 4 eV, HSE06 missed the measured gap by 0.3 eV on average, and was up to about 1 eV too narrow in ionic ones."}, "notes": ["In our tests on 16 gaps under 4 eV, HSE06 with the coupling was 0.2 eV narrower than measured on average, and it can be 1 eV narrower in an ionic crystal."], "structure": {"cell": {"a": 4.613, "c": 8.592}, "sites": [["Cs", "2g", 0, 0.5, 0.3577], ["Mg", "1a", 0, 0, 0], ["Cd", "1b", 0.5, 0.5, 0], ["As", "2g", 0, 0.5, 0.823]], "relaxed_in": "r²SCAN+rVV10", "starting_structure": "a calculated one from the Open Quantum Materials Database"}, "values": {"band_gap_eV": 1.28, "gap_type": "indirect", "valence_top_at": "Z", "conduction_bottom_at": "Γ", "least_direct_gap_eV": 1.35, "least_direct_gap_at": "Γ", "band_gap_with_spin_orbit_eV": 1.19}, "ground_state": {"method": "r²SCAN+rVV10", "program": "dft", "energy_above_hull_meV_per_atom": 0, "band_gap_eV": 0.97, "magnetic_order": "none"}, "notes_on_the_results": {"notes": ["The gap with spin–orbit coupling is HSE06's, less the 0.09 eV that the coupling takes from the gap in r²SCAN on this structure."]}, "run_times": {"this_property": ["HSE06 single point (6 atoms, 72 k-points): 16 s on 16 vCPUs (Intel Xeon).", "r²SCAN single point, 2 runs (6 atoms): 10 s (75 k-points) and 18 s (192 k-points) on 4 vCPUs (Intel Xeon).", "r²SCAN single point with band energies, 2 runs (6 atoms, 75 k-points): 9 s (bands at 12 k-points) and 24 s (bands at 59 k-points) on 4 vCPUs (Intel Xeon).", "r²SCAN+SOC single point with band energies (6 atoms, 75 k-points, with a search for the band edges over many further k-points): 34 s on 16 vCPUs (Intel Xeon).", "Together these used 17 vCPU-minutes.", "Of these, the runs added for a study of the band edges with spin–orbit coupling (methods run: r²SCAN, r²SCAN+SOC) used 13 vCPU-minutes.", "A calculation may also rest on runs that weren't added for it."]}}